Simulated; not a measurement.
{"formula": "Cd2Ta2O7", "space_group": "Fd-3m", "property": "lattice thermal conductivity", "of": {"temperature_K": 600}, "method": {"name": "the phonons' Boltzmann equation with three-phonon, four-phonon and isotope scattering, and wave-like tunnelling between branches, on forces from r²SCAN", "program": "The DFT code, phono3py 4.13 and FourPhonon 1.3, with our own scripts for the force constants", "known_error": "In our tests near 300 K, some in PBEsol, crystals that were too anharmonic for this method or had imaginary modes came out at 0.3 to 4 times the measured value."}, "notes": ["An element's sites are numbered in the order in which the structure lists them.", "Wavevectors q are in the reciprocal axes of the conventional cell.", "The values leave out spin–orbit coupling.", "The remaining notes are on the crystal's structure and ground state.", "The gap in r²SCAN is typically 20 to 30% too narrow, by our tests."], "caution": "Some of these results are doubtful; see the notes after them.", "values": {"conductivity_W_per_m_K": null}, "structure": {"origin_choice": 2, "cell": {"a": 10.391}, "sites": [["Cd", "16c", 0, 0, 0], ["Ta", "16d", 0.5, 0.5, 0.5], ["O", "8a", 0.125, 0.125, 0.125], ["O", "48f", 0.4321, 0.125, 0.125]], "relaxed_in": "r²SCAN", "starting_structure": "a measured one from the Crystallography Open Database"}, "ground_state": {"method": "r²SCAN", "program": "dft", "energy_above_hull_meV_per_atom": 0, "magnetic_order": "none"}, "notes_on_the_results": {"notes": ["The conductivity isn't settled, since at 600 K the calculated widths of its phonons are on average 15.4% of their frequencies, counting none as over 100%, and we trust this perturbation theory only up to 8%. Without four-phonon scattering, whose calculated rates are unsure once they are so high, the mean width would be 8.3%. The fitted force constants give no imaginary phonon.", "The solution itself came to 1.50 W/(m K), as a mean over directions. That and the figures below may be far off, and count as no values. In our tests, crystals that were too anharmonic mostly came out at 0.4 to 0.9 times their measured conductivities, but CuI at 4 times. The force constants were fitted to the forces in 32 randomly displaced supercells, with Born charges found by perturbation theory with r²SCAN.", "The heat capacity is 3.04 MJ/(m³ K). In displacements as large as classical thermal motion's, the cubic forces are 21% of the harmonic ones. The strongest bonds set that figure, which says little of a loosely held atom. Over all the modes, most of which carry little heat, the phonons' widths are on average 15.4% of their frequencies, and would be 8.3% without four-phonon scattering. Four-phonon collisions make 39% of the scattering of those that carry the heat.", "Half of the heat is carried by phonons below 106 cm⁻¹, and nine tenths below 423, in a spectrum that reaches 920. Half is carried by free paths of over 0.69 nm, in modes that hold 5.9% of the heat capacity. Half is carried by phonons that are faster than 2.1 km/s, and half by those that live longer than 0.39 ps. These medians follow whichever modes still carry the heat, so more scattering can raise them.", "By frequency, in steps of 100 cm⁻¹ from zero, the shares of the heat are 40, 29, 11, 8, 5, 0 and 2%, with 5% above 700. By branch, counted from the lowest at each wavevector, the first 6 carry 13, 13, 3, 0, 0 and 0%, and the other 60 together 70%.", "These are the 8 modes with the largest shares of the heat on this mesh of 343 wavevectors, each with its number of equivalent wavevectors, its frequency, speed and lifetime, and their joint share: branch 2 at q = (1/7, 1/7, 1/7), ×8, 24 cm⁻¹, 2.4 km/s, 7.1 ps, 5.4%; branch 1 at q = (1/7, 1/7, 1/7), ×8, 24 cm⁻¹, 2.4 km/s, 7.1 ps, 5.4%; branch 3 at q = (1/7, 1/7, 1/7), ×8, 46 cm⁻¹, 5.1 km/s, 0.75 ps, 2.4%; branch 2 at q = (2/7, 0, 0), ×6, 28 cm⁻¹, 2.4 km/s, 3.7 ps, 1.9%; branch 1 at q = (2/7, 0, 0), ×6, 28 cm⁻¹, 2.4 km/s, 3.7 ps, 1.9%; branch 16 at q = (3/7, 1/7, 1/7), ×24, 106 cm⁻¹, 3.3 km/s, 0.59 ps, 1.5%; branch 1 at q = (2/7, 2/7, 0), ×12, 35 cm⁻¹, 1.8 km/s, 3.1 ps, 1.5%; branch 15 at q = (3/7, 1/7, 1/7), ×24, 106 cm⁻¹, 3.9 km/s, 0.41 ps, 1.5%. The modes nearest Γ also stand for the longer waves that the mesh misses, so their shares, and those of the lowest frequencies, depend on the mesh. The four-phonon rates are sampled at random, so the lifetime and share of a mode that is scattered mostly that way can be far off.", "It would be 31% higher without four-phonon scattering, the same with one isotope of each element, and the same by relaxation times, which treat every collision as resisting the flow. Tunnelling between modes gives 67% of it, or 1.0 W/(m K), which is left out of the shares of the heat above. Our own correction for the longest sound waves, which phono3py's mesh samples poorly, gives 3% of the conductivity. In grains of 100 nm, whose walls scatter every phonon, it is 1.48 W/(m K), or 99% as much. That includes 1.0 W/(m K) of tunnelling, which was calculated again with the walls' scattering added to the modes' widths. Of the heat in those grains, tunnelling aside, half is carried below 107 cm⁻¹ and nine tenths below 424, and the lowest three branches carry 27%. Tunnelling isn't calculated again for the mean values without four-phonon scattering and with one isotope of each element, but is held at 1.0 W/(m K).", "By the fitted force constants, the lowest optical mode at Γ is 48 cm⁻¹, with 57% of its kinetic energy on Cd and 42% on Ta; and the lowest mode of the waves that double the cell, at X, is 33 cm⁻¹, with 58% of its kinetic energy on Ta and 38% on O (38% on O2). Under 40 cm⁻¹ the fit can be off by tens of cm⁻¹, and can hide a weak instability. A mode can be low because its atoms are heavy, so these shares needn't show which atom is held most loosely.", "At 600 K its phonons are strongly damped. Heat then also shifts their frequencies, which is left out, and can change the value by a third or more.", "A separate calculation of its harmonic spectrum, by frozen waves, found no imaginary mode at its own wavevectors."]}, "run_times": {"this_property": ["Drawing of randomly displaced supercells: 1 s on 4 vCPUs (Intel Xeon).", "r²SCAN single point, 16 runs: from 8 s (110 atoms, 2 k-points) to 33 s (110 atoms, 2×2×2 k-mesh) on 16 vCPUs, summing to 4.5 min.", "r²SCAN single point, 20 runs: from 13 s (66 atoms, 4 k-points) to 84 s (110 atoms, 4 k-points) on 4 vCPUs, summing to 12 min.", "r²SCAN DFPT permittivity and Born charges with their ground state (22 atoms, 3×3×3 k-mesh, further k-points of its own for the field's response): 39 s on 4 vCPUs (Intel Xeon 6975P-C).", "phono3py and FourPhonon, phonon Boltzmann transport with three-phonon scattering and randomly sampled four-phonon processes, after a fit of force constants to given forces (22 atoms, 343 three-phonon q-points): 87 s on 16 vCPUs (Intel Xeon).", "Together these used 2.5 vCPU-hours."]}}